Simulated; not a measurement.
{"series": "Pt through openings in monolayer 1T-PtSe₂", "what_changes": "the opening", "about": "These values are gathered from the members' own records, and the series may have further members that aren't given here. A pair of members is compared in the methods that have both. The methods disagree on it if two put it in opposite orders, each by more than any stated margin, and it's otherwise too close to tell if one is within that margin. Signs are counted likewise. A percentage is null where the mean size is within the margin. Agreement between methods doesn't show that they're right.", "quantities": [{"quantity": "the barrier for one neutral atom to pass through, from where it lands on the upper face (0 where it falls into the opening; a low one can hide a deep trap, as it leaves out the energy to get away), in eV", "methods_and_checks": ["Plane-wave PAW DFT in our DFT code, on a neutral, free-standing sheet. r²SCAN+rVV10 (in TaS₂ and NbS₂, rev-vdW-DF2) relaxed the minima and paths, which the learned potential PET-MAD-S 1.6 proposed, and the other functionals are single points at its structures. The barriers are unchecked, as we found no measured one for a metal's passage through a known opening. Against related measurements, mostly on supported sheets or bulk crystals, r²SCAN+rVV10 missed two of our marks. Taking a top under the free atom's energy plus 0.3 eV as passable, it gave 4 of 5 reported outcomes (3 of them inferred with DFT's help), but not the only one that was blocked, Au at bilayer silica. For K on graphene it gave a binding 46% (0.46 eV) stronger, and a height just over 7% lower, than those on graphite, against marks of 25% and 7%. It met our marks on 6 bond lengths in graphene's holes (1.2% off on average; 4 are EXAFS fits of N-doped carbon powders) and on adatoms' sites and magnetism (5 of 6 right, but not Co's site). The search can miss a lower path or minimum. A second one, with other random starts and twice the effort, moved 5 of 58 random cases' barriers by over 0.1 eV: one down by 0.4 eV (53%), and four up by 8 to 14%. Another learned potential led DFT to a barrier over 0.1 eV lower in 2 of 27 (by 4 to 5%), and to such a deeper minimum in 1 of 28 (by 7% of its binding). Cells about twice as large moved 10 barriers by 0.05 eV on average (1.5% of their mean, but 45% of the smallest), and their binding energies by up to 7%, though the cases that depend most on the k-mesh weren't among them. In 4 cases VASP, on the same structures, differed by up to 0.02 eV in the barrier (at most 8%) and up to 0.13 eV in the binding energy (29% of that one)."], "members": [{"member": "no defect", "r²SCAN+rVV10": 1.65, "HSE06+rVV10": 1.68, "rev-vdW-DF2": 1.46, "RPBE": 1.54}, {"member": "one Pt vacancy", "note": "A trap lies on the path, out of which the atom has to climb about 2.2 eV in r²SCAN+rVV10, more than the barrier from above. On the way from below the atom meets a trap, out of which it has to climb about 2.8 eV in r²SCAN+rVV10, more than the barrier from that side. A negative barrier means that those single points put the top's structure under the landing's, so that they show no barrier at that structure. The finer k-mesh moved r²SCAN+rVV10's binding energy from 9.20 to 9.64 eV, so it probably depends on the cell's size too.", "r²SCAN+rVV10": 0.04, "HSE06+rVV10": -0.02, "rev-vdW-DF2": 0.08, "RPBE": 0.08}, {"member": "one Se vacancy in the upper face", "r²SCAN+rVV10": 2.93, "HSE06+rVV10": 2.95, "rev-vdW-DF2": 2.84, "RPBE": 2.92}, {"member": "two Se vacancies, one in each face and as close as they can be", "note": "In r²SCAN+rVV10 the opening holds the atom 2.6 eV more tightly than the perfect sheet does, so getting away costs more than passing.", "r²SCAN+rVV10": 1.86, "HSE06+rVV10": 1.97, "rev-vdW-DF2": 1.76, "RPBE": 1.79}], "agreement": {"margin": 0.1, "all methods": {"on_each_member's_sign": {"agree": 3, "disagree": 0, "too_close_to_tell": 1}, "on_each_pair's_order": {"agree": 6, "disagree": 0}}, "HSE06+rVV10 against r²SCAN+rVV10": {"on_each_member's_sign": {"agree": 3, "disagree": 0, "too_close_to_tell": 1}, "on_each_pair's_order": {"agree": 6, "disagree": 0}, "mean_difference": 0.025, "mean_absolute_difference_as_percent_of_the_mean_size": 3.4, "mean_absolute_difference_in_changes_between_members_as_percent_of_their_mean_size": 5.9}, "rev-vdW-DF2 against r²SCAN+rVV10": {"on_each_member's_sign": {"agree": 3, "disagree": 0, "too_close_to_tell": 1}, "on_each_pair's_order": {"agree": 6, "disagree": 0}, "mean_difference": -0.085, "mean_absolute_difference_as_percent_of_the_mean_size": 6.5, "mean_absolute_difference_in_changes_between_members_as_percent_of_their_mean_size": 7.9}, "RPBE against r²SCAN+rVV10": {"on_each_member's_sign": {"agree": 3, "disagree": 0, "too_close_to_tell": 1}, "on_each_pair's_order": {"agree": 6, "disagree": 0}, "mean_difference": -0.0375, "mean_absolute_difference_as_percent_of_the_mean_size": 3.5, "mean_absolute_difference_in_changes_between_members_as_percent_of_their_mean_size": 5.7}}}, {"quantity": "the atom's binding energy in the deepest minimum that was found at the opening with the sheet's atoms in their places, from the free atom (positive where it binds), in eV", "methods_and_checks": ["Plane-wave PAW DFT in our DFT code, on a neutral, free-standing sheet. r²SCAN+rVV10 (in TaS₂ and NbS₂, rev-vdW-DF2) relaxed the minima and paths, which the learned potential PET-MAD-S 1.6 proposed, and the other functionals are single points at its structures. The barriers are unchecked, as we found no measured one for a metal's passage through a known opening. Against related measurements, mostly on supported sheets or bulk crystals, r²SCAN+rVV10 missed two of our marks. Taking a top under the free atom's energy plus 0.3 eV as passable, it gave 4 of 5 reported outcomes (3 of them inferred with DFT's help), but not the only one that was blocked, Au at bilayer silica. For K on graphene it gave a binding 46% (0.46 eV) stronger, and a height just over 7% lower, than those on graphite, against marks of 25% and 7%. It met our marks on 6 bond lengths in graphene's holes (1.2% off on average; 4 are EXAFS fits of N-doped carbon powders) and on adatoms' sites and magnetism (5 of 6 right, but not Co's site). The search can miss a lower path or minimum. A second one, with other random starts and twice the effort, moved 5 of 58 random cases' barriers by over 0.1 eV: one down by 0.4 eV (53%), and four up by 8 to 14%. Another learned potential led DFT to a barrier over 0.1 eV lower in 2 of 27 (by 4 to 5%), and to such a deeper minimum in 1 of 28 (by 7% of its binding). Cells about twice as large moved 10 barriers by 0.05 eV on average (1.5% of their mean, but 45% of the smallest), and their binding energies by up to 7%, though the cases that depend most on the k-mesh weren't among them. In 4 cases VASP, on the same structures, differed by up to 0.02 eV in the barrier (at most 8%) and up to 0.13 eV in the binding energy (29% of that one)."], "members": [{"member": "no defect", "note": "In r²SCAN+rVV10 a minimum with an atom of the sheet out of its place lies 0.34 eV deeper.", "r²SCAN+rVV10": 3.54, "HSE06+rVV10": 3.18, "rev-vdW-DF2": 3.51, "RPBE": 2.58}, {"member": "one Pt vacancy", "note": "The finer k-mesh moved r²SCAN+rVV10's binding energy from 9.20 to 9.64 eV, so it probably depends on the cell's size too.", "r²SCAN+rVV10": 9.64, "HSE06+rVV10": 9.58, "rev-vdW-DF2": 8.82, "RPBE": 7.75}, {"member": "one Se vacancy in the upper face", "r²SCAN+rVV10": 6.11, "HSE06+rVV10": 5.84, "rev-vdW-DF2": 5.79, "RPBE": 4.66}, {"member": "two Se vacancies, one in each face and as close as they can be", "r²SCAN+rVV10": 6.12, "HSE06+rVV10": 5.84, "rev-vdW-DF2": 5.75, "RPBE": 4.64}], "agreement": {"margin": 0.1, "all methods": {"on_each_member's_sign": {"agree": 4, "disagree": 0}, "on_each_pair's_order": {"agree": 5, "disagree": 0, "too_close_to_tell": 1}}, "HSE06+rVV10 against r²SCAN+rVV10": {"on_each_member's_sign": {"agree": 4, "disagree": 0}, "on_each_pair's_order": {"agree": 5, "disagree": 0, "too_close_to_tell": 1}, "mean_difference": -0.243, "mean_absolute_difference_as_percent_of_the_mean_size": 3.8, "mean_absolute_difference_in_changes_between_members_as_percent_of_their_mean_size": 5.0}, "rev-vdW-DF2 against r²SCAN+rVV10": {"on_each_member's_sign": {"agree": 4, "disagree": 0}, "on_each_pair's_order": {"agree": 5, "disagree": 0, "too_close_to_tell": 1}, "mean_difference": -0.385, "mean_absolute_difference_as_percent_of_the_mean_size": 6.1, "mean_absolute_difference_in_changes_between_members_as_percent_of_their_mean_size": 13.2}, "RPBE against r²SCAN+rVV10": {"on_each_member's_sign": {"agree": 4, "disagree": 0}, "on_each_pair's_order": {"agree": 5, "disagree": 0, "too_close_to_tell": 1}, "mean_difference": -1.45, "mean_absolute_difference_as_percent_of_the_mean_size": 22.7, "mean_absolute_difference_in_changes_between_members_as_percent_of_their_mean_size": 15.4}}}]}